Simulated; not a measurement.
{"series": "A free film of TiO2, 6 layers of cations thick, with 4 in each, at its crystal's own lattice, doped with 1 × (2 Ga for Ti and 1 O vacancy) in the cell", "what_changes": "the phase and its face", "about": "These values are gathered from the members' own records, and the series may have further members that aren't given here. A pair of members is compared in the methods that have both. The methods disagree on it if two put it in opposite orders, each by more than any stated margin, and it's otherwise too close to tell if one is within that margin. Signs are counted likewise. A percentage is null where the mean size is within the margin. Agreement between methods doesn't show that they're right.", "quantities": [{"quantity": "the segregation energy from the middle to the top layer, in eV for each atom of the first-named dopant", "methods_and_checks": ["Single points, in VASP unless another code is named, on r²SCAN+rVV10 structures that the learned potential PET-MAD searched, at 0 K with static nuclei. One-shot HSE06 is HSE06's energy and levels on r²SCAN+rVV10's orbitals, without self-consistency. Each member is in the lowest form that was found to keep its phase and its dopants' depth, and their sites in those needn't be alike. r²SCAN+rVV10's segregation energies, against 4 estimated from annealed surfaces (Y in ZrO2 and Al2O3, Ca in MgO and Mg in Al2O3): 143% off on average (our mark is 50%), and 3 are too large in size; 4 of 4 have the right sign. This missed our marks. Their trends across dopants, and the solution energies, are unchecked. A search with twice the effort, from another seed, found a lower form, by over 0.05 eV a cell, in 3 of 35 of the dopants' depths that keep their phase. The largest gain was 1.05 eV a cell, or 70% of their mean solution energy."], "members": [{"member": "anatase (I4₁/amd), (101)", "r²SCAN+rVV10": -0.358, "r²SCAN": -0.304, "PBEsol": -0.28, "LDA": -0.347, "one-shot HSE06": -0.238}, {"member": "rutile (P4₂/mnm), (110)", "r²SCAN+rVV10": -0.285, "r²SCAN": -0.274, "PBEsol": -0.274, "LDA": -0.253, "one-shot HSE06": -0.294}], "agreement": {"margin": 0.03, "all methods": {"on_each_member's_sign": {"agree": 2, "disagree": 0}, "on_each_pair's_order": {"agree": 0, "disagree": 1}}, "r²SCAN against r²SCAN+rVV10": {"on_each_member's_sign": {"agree": 2, "disagree": 0}, "on_each_pair's_order": {"agree": 0, "disagree": 0, "too_close_to_tell": 1}, "mean_difference": 0.0325, "mean_absolute_difference_as_percent_of_the_mean_size": 10.1, "mean_absolute_difference_in_changes_between_members_as_percent_of_their_mean_size": 58.9}, "PBEsol against r²SCAN+rVV10": {"on_each_member's_sign": {"agree": 2, "disagree": 0}, "on_each_pair's_order": {"agree": 0, "disagree": 0, "too_close_to_tell": 1}, "mean_difference": 0.0445, "mean_absolute_difference_as_percent_of_the_mean_size": 13.8, "mean_absolute_difference_in_changes_between_members_as_percent_of_their_mean_size": 91.8}, "LDA against r²SCAN+rVV10": {"on_each_member's_sign": {"agree": 2, "disagree": 0}, "on_each_pair's_order": {"agree": 1, "disagree": 0}, "mean_difference": 0.0215, "mean_absolute_difference_as_percent_of_the_mean_size": 6.7, "mean_absolute_difference_in_changes_between_members_as_percent_of_their_mean_size": 28.8}, "one-shot HSE06 against r²SCAN+rVV10": {"on_each_member's_sign": {"agree": 2, "disagree": 0}, "on_each_pair's_order": {"agree": 0, "disagree": 1}, "mean_difference": 0.0555, "mean_absolute_difference_as_percent_of_the_mean_size": 20.1, "mean_absolute_difference_in_changes_between_members_as_percent_of_their_mean_size": 176.7}}}, {"quantity": "the segregation energy from the middle to the second layer, in eV for each atom of the first-named dopant", "methods_and_checks": ["Single points, in VASP unless another code is named, on r²SCAN+rVV10 structures that the learned potential PET-MAD searched, at 0 K with static nuclei. One-shot HSE06 is HSE06's energy and levels on r²SCAN+rVV10's orbitals, without self-consistency. Each member is in the lowest form that was found to keep its phase and its dopants' depth, and their sites in those needn't be alike. r²SCAN+rVV10's segregation energies, against 4 estimated from annealed surfaces (Y in ZrO2 and Al2O3, Ca in MgO and Mg in Al2O3): 143% off on average (our mark is 50%), and 3 are too large in size; 4 of 4 have the right sign. This missed our marks. Their trends across dopants, and the solution energies, are unchecked. A search with twice the effort, from another seed, found a lower form, by over 0.05 eV a cell, in 3 of 35 of the dopants' depths that keep their phase. The largest gain was 1.05 eV a cell, or 70% of their mean solution energy."], "members": [{"member": "anatase (I4₁/amd), (101)", "r²SCAN+rVV10": -0.006, "r²SCAN": -0.003, "PBEsol": -0.002, "LDA": -0.005, "one-shot HSE06": -0.002}, {"member": "rutile (P4₂/mnm), (110)", "r²SCAN+rVV10": 0.045, "r²SCAN": 0.05, "PBEsol": 0.053, "LDA": 0.044, "one-shot HSE06": 0.042}], "agreement": {"margin": 0.03, "all methods": {"on_each_member's_sign": {"agree": 1, "disagree": 0, "too_close_to_tell": 1}, "on_each_pair's_order": {"agree": 1, "disagree": 0}}, "r²SCAN against r²SCAN+rVV10": {"on_each_member's_sign": {"agree": 1, "disagree": 0, "too_close_to_tell": 1}, "on_each_pair's_order": {"agree": 1, "disagree": 0}, "mean_difference": 0.004, "mean_absolute_difference_as_percent_of_the_mean_size": null, "mean_absolute_difference_in_changes_between_members_as_percent_of_their_mean_size": 3.9}, "PBEsol against r²SCAN+rVV10": {"on_each_member's_sign": {"agree": 1, "disagree": 0, "too_close_to_tell": 1}, "on_each_pair's_order": {"agree": 1, "disagree": 0}, "mean_difference": 0.006, "mean_absolute_difference_as_percent_of_the_mean_size": null, "mean_absolute_difference_in_changes_between_members_as_percent_of_their_mean_size": 7.8}, "LDA against r²SCAN+rVV10": {"on_each_member's_sign": {"agree": 1, "disagree": 0, "too_close_to_tell": 1}, "on_each_pair's_order": {"agree": 1, "disagree": 0}, "mean_difference": 0.0, "mean_absolute_difference_as_percent_of_the_mean_size": null, "mean_absolute_difference_in_changes_between_members_as_percent_of_their_mean_size": 3.9}, "one-shot HSE06 against r²SCAN+rVV10": {"on_each_member's_sign": {"agree": 1, "disagree": 0, "too_close_to_tell": 1}, "on_each_pair's_order": {"agree": 1, "disagree": 0}, "mean_difference": 0.0005, "mean_absolute_difference_as_percent_of_the_mean_size": null, "mean_absolute_difference_in_changes_between_members_as_percent_of_their_mean_size": 13.7}}}, {"quantity": "the segregation energy from the second to the top layer, in eV for each atom of the first-named dopant", "methods_and_checks": ["Single points, in VASP unless another code is named, on r²SCAN+rVV10 structures that the learned potential PET-MAD searched, at 0 K with static nuclei. One-shot HSE06 is HSE06's energy and levels on r²SCAN+rVV10's orbitals, without self-consistency. Each member is in the lowest form that was found to keep its phase and its dopants' depth, and their sites in those needn't be alike. r²SCAN+rVV10's segregation energies, against 4 estimated from annealed surfaces (Y in ZrO2 and Al2O3, Ca in MgO and Mg in Al2O3): 143% off on average (our mark is 50%), and 3 are too large in size; 4 of 4 have the right sign. This missed our marks. Their trends across dopants, and the solution energies, are unchecked. A search with twice the effort, from another seed, found a lower form, by over 0.05 eV a cell, in 3 of 35 of the dopants' depths that keep their phase. The largest gain was 1.05 eV a cell, or 70% of their mean solution energy."], "members": [{"member": "anatase (I4₁/amd), (101)", "r²SCAN+rVV10": -0.353, "r²SCAN": -0.3, "PBEsol": -0.279, "LDA": -0.342, "one-shot HSE06": -0.236}, {"member": "rutile (P4₂/mnm), (110)", "r²SCAN+rVV10": -0.33, "r²SCAN": -0.323, "PBEsol": -0.327, "LDA": -0.297, "one-shot HSE06": -0.336}], "agreement": {"margin": 0.03, "all methods": {"on_each_member's_sign": {"agree": 2, "disagree": 0}, "on_each_pair's_order": {"agree": 0, "disagree": 1}}, "r²SCAN against r²SCAN+rVV10": {"on_each_member's_sign": {"agree": 2, "disagree": 0}, "on_each_pair's_order": {"agree": 0, "disagree": 0, "too_close_to_tell": 1}, "mean_difference": 0.03, "mean_absolute_difference_as_percent_of_the_mean_size": 8.8, "mean_absolute_difference_in_changes_between_members_as_percent_of_their_mean_size": null}, "PBEsol against r²SCAN+rVV10": {"on_each_member's_sign": {"agree": 2, "disagree": 0}, "on_each_pair's_order": {"agree": 0, "disagree": 0, "too_close_to_tell": 1}, "mean_difference": 0.0385, "mean_absolute_difference_as_percent_of_the_mean_size": 11.3, "mean_absolute_difference_in_changes_between_members_as_percent_of_their_mean_size": null}, "LDA against r²SCAN+rVV10": {"on_each_member's_sign": {"agree": 2, "disagree": 0}, "on_each_pair's_order": {"agree": 0, "disagree": 0, "too_close_to_tell": 1}, "mean_difference": 0.022, "mean_absolute_difference_as_percent_of_the_mean_size": 6.4, "mean_absolute_difference_in_changes_between_members_as_percent_of_their_mean_size": null}, "one-shot HSE06 against r²SCAN+rVV10": {"on_each_member's_sign": {"agree": 2, "disagree": 0}, "on_each_pair's_order": {"agree": 0, "disagree": 0, "too_close_to_tell": 1}, "mean_difference": 0.0555, "mean_absolute_difference_as_percent_of_the_mean_size": 18.0, "mean_absolute_difference_in_changes_between_members_as_percent_of_their_mean_size": null}}}, {"quantity": "the solution energy in the middle, against the dopants' and the host's own compounds, in eV for each atom of the first-named dopant", "methods_and_checks": ["Single points, in VASP unless another code is named, on r²SCAN+rVV10 structures that the learned potential PET-MAD searched, at 0 K with static nuclei. One-shot HSE06 is HSE06's energy and levels on r²SCAN+rVV10's orbitals, without self-consistency. Each member is in the lowest form that was found to keep its phase and its dopants' depth, and their sites in those needn't be alike. r²SCAN+rVV10's segregation energies, against 4 estimated from annealed surfaces (Y in ZrO2 and Al2O3, Ca in MgO and Mg in Al2O3): 143% off on average (our mark is 50%), and 3 are too large in size; 4 of 4 have the right sign. This missed our marks. Their trends across dopants, and the solution energies, are unchecked. A search with twice the effort, from another seed, found a lower form, by over 0.05 eV a cell, in 3 of 35 of the dopants' depths that keep their phase. The largest gain was 1.05 eV a cell, or 70% of their mean solution energy."], "members": [{"member": "anatase (I4₁/amd), (101)", "r²SCAN+rVV10": 0.977, "r²SCAN": 0.923, "PBEsol": 0.89, "LDA": 0.931, "one-shot HSE06": 0.867}, {"member": "rutile (P4₂/mnm), (110)", "r²SCAN+rVV10": 0.929, "r²SCAN": 0.9, "PBEsol": 0.843, "LDA": 0.832, "one-shot HSE06": 0.876}], "agreement": {"margin": 0.03, "all methods": {"on_each_member's_sign": {"agree": 2, "disagree": 0}, "on_each_pair's_order": {"agree": 0, "disagree": 0, "too_close_to_tell": 1}}, "r²SCAN against r²SCAN+rVV10": {"on_each_member's_sign": {"agree": 2, "disagree": 0}, "on_each_pair's_order": {"agree": 0, "disagree": 0, "too_close_to_tell": 1}, "mean_difference": -0.0415, "mean_absolute_difference_as_percent_of_the_mean_size": 4.4, "mean_absolute_difference_in_changes_between_members_as_percent_of_their_mean_size": 52.1}, "PBEsol against r²SCAN+rVV10": {"on_each_member's_sign": {"agree": 2, "disagree": 0}, "on_each_pair's_order": {"agree": 1, "disagree": 0}, "mean_difference": -0.0865, "mean_absolute_difference_as_percent_of_the_mean_size": 9.1, "mean_absolute_difference_in_changes_between_members_as_percent_of_their_mean_size": 2.1}, "LDA against r²SCAN+rVV10": {"on_each_member's_sign": {"agree": 2, "disagree": 0}, "on_each_pair's_order": {"agree": 1, "disagree": 0}, "mean_difference": -0.0715, "mean_absolute_difference_as_percent_of_the_mean_size": 7.5, "mean_absolute_difference_in_changes_between_members_as_percent_of_their_mean_size": 106.3}, "one-shot HSE06 against r²SCAN+rVV10": {"on_each_member's_sign": {"agree": 2, "disagree": 0}, "on_each_pair's_order": {"agree": 0, "disagree": 0, "too_close_to_tell": 1}, "mean_difference": -0.0815, "mean_absolute_difference_as_percent_of_the_mean_size": 8.6, "mean_absolute_difference_in_changes_between_members_as_percent_of_their_mean_size": 118.8}}}, {"quantity": "the solution energy in the top layer, against the dopants' and the host's own compounds, in eV for each atom of the first-named dopant", "methods_and_checks": ["Single points, in VASP unless another code is named, on r²SCAN+rVV10 structures that the learned potential PET-MAD searched, at 0 K with static nuclei. One-shot HSE06 is HSE06's energy and levels on r²SCAN+rVV10's orbitals, without self-consistency. Each member is in the lowest form that was found to keep its phase and its dopants' depth, and their sites in those needn't be alike. r²SCAN+rVV10's segregation energies, against 4 estimated from annealed surfaces (Y in ZrO2 and Al2O3, Ca in MgO and Mg in Al2O3): 143% off on average (our mark is 50%), and 3 are too large in size; 4 of 4 have the right sign. This missed our marks. Their trends across dopants, and the solution energies, are unchecked. A search with twice the effort, from another seed, found a lower form, by over 0.05 eV a cell, in 3 of 35 of the dopants' depths that keep their phase. The largest gain was 1.05 eV a cell, or 70% of their mean solution energy."], "members": [{"member": "anatase (I4₁/amd), (101)", "r²SCAN+rVV10": 0.618, "r²SCAN": 0.619, "PBEsol": 0.609, "LDA": 0.584, "one-shot HSE06": 0.629}, {"member": "rutile (P4₂/mnm), (110)", "r²SCAN+rVV10": 0.644, "r²SCAN": 0.626, "PBEsol": 0.569, "LDA": 0.579, "one-shot HSE06": 0.582}], "agreement": {"margin": 0.03, "all methods": {"on_each_member's_sign": {"agree": 2, "disagree": 0}, "on_each_pair's_order": {"agree": 0, "disagree": 0, "too_close_to_tell": 1}}, "r²SCAN against r²SCAN+rVV10": {"on_each_member's_sign": {"agree": 2, "disagree": 0}, "on_each_pair's_order": {"agree": 0, "disagree": 0, "too_close_to_tell": 1}, "mean_difference": -0.0085, "mean_absolute_difference_as_percent_of_the_mean_size": 1.5, "mean_absolute_difference_in_changes_between_members_as_percent_of_their_mean_size": null}, "PBEsol against r²SCAN+rVV10": {"on_each_member's_sign": {"agree": 2, "disagree": 0}, "on_each_pair's_order": {"agree": 0, "disagree": 0, "too_close_to_tell": 1}, "mean_difference": -0.042, "mean_absolute_difference_as_percent_of_the_mean_size": 6.7, "mean_absolute_difference_in_changes_between_members_as_percent_of_their_mean_size": null}, "LDA against r²SCAN+rVV10": {"on_each_member's_sign": {"agree": 2, "disagree": 0}, "on_each_pair's_order": {"agree": 0, "disagree": 0, "too_close_to_tell": 1}, "mean_difference": -0.0495, "mean_absolute_difference_as_percent_of_the_mean_size": 7.8, "mean_absolute_difference_in_changes_between_members_as_percent_of_their_mean_size": null}, "one-shot HSE06 against r²SCAN+rVV10": {"on_each_member's_sign": {"agree": 2, "disagree": 0}, "on_each_pair's_order": {"agree": 0, "disagree": 0, "too_close_to_tell": 1}, "mean_difference": -0.0255, "mean_absolute_difference_as_percent_of_the_mean_size": 5.8, "mean_absolute_difference_in_changes_between_members_as_percent_of_their_mean_size": null}}}, {"quantity": "the change in the top's vacuum level over the bottom's, with the dopants in the top layer, in eV", "methods_and_checks": ["Single points, in VASP unless another code is named, on r²SCAN+rVV10 structures that the learned potential PET-MAD searched, at 0 K with static nuclei. One-shot HSE06 is HSE06's energy and levels on r²SCAN+rVV10's orbitals, without self-consistency. Each member is in the lowest form that was found to keep its phase and its dopants' depth, and their sites in those needn't be alike. It hasn't been checked against measurements. A search with twice the effort, from another seed, found a lower form, by over 0.05 eV a cell, in 3 of 35 of the dopants' depths that keep their phase. The largest gain was 1.05 eV a cell, or 70% of their mean solution energy. A doped film often has several nearly tied forms, and which is lowest can change the vacuum's step by 1 eV, or as much as its whole size."], "members": [{"member": "anatase (I4₁/amd), (101)", "r²SCAN+rVV10": -0.45, "r²SCAN": -0.46, "PBEsol": -0.43, "LDA": -0.43}, {"member": "rutile (P4₂/mnm), (110)", "r²SCAN+rVV10": -0.34, "r²SCAN": -0.34, "PBEsol": -0.33, "LDA": -0.33}], "agreement": {"margin": 0.05, "all methods": {"on_each_member's_sign": {"agree": 2, "disagree": 0}, "on_each_pair's_order": {"agree": 1, "disagree": 0}}, "r²SCAN against r²SCAN+rVV10": {"on_each_member's_sign": {"agree": 2, "disagree": 0}, "on_each_pair's_order": {"agree": 1, "disagree": 0}, "mean_difference": -0.005, "mean_absolute_difference_as_percent_of_the_mean_size": 1.3, "mean_absolute_difference_in_changes_between_members_as_percent_of_their_mean_size": 9.1}, "PBEsol against r²SCAN+rVV10": {"on_each_member's_sign": {"agree": 2, "disagree": 0}, "on_each_pair's_order": {"agree": 1, "disagree": 0}, "mean_difference": 0.015, "mean_absolute_difference_as_percent_of_the_mean_size": 3.8, "mean_absolute_difference_in_changes_between_members_as_percent_of_their_mean_size": 9.1}, "LDA against r²SCAN+rVV10": {"on_each_member's_sign": {"agree": 2, "disagree": 0}, "on_each_pair's_order": {"agree": 1, "disagree": 0}, "mean_difference": 0.015, "mean_absolute_difference_as_percent_of_the_mean_size": 3.8, "mean_absolute_difference_in_changes_between_members_as_percent_of_their_mean_size": 9.1}}}]}